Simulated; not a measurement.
{"formula": "RhPt4Cu4", "space_group": "I4/mmm", "property": "plasma frequency and Fermi velocity", "method": {"name": "r²SCAN", "program": "The DFT code and BoltzTraP2 26.3.1", "known_error": "In our tests on 28 metals, its plasma frequencies missed the measured ones by 13% in the median and were mostly too high, most of all in the magnets Fe and FeSn, at 1.7 and 2.6 times the measured."}, "notes": ["BoltzTraP2 interpolated the bands from 2730 irreducible k-points. The sums over the Fermi surface are at 300 K, without spin–orbit coupling. The plasma frequency is Drude's, unscreened. All electrons are taken to have one mean free path λ, which isn't calculated. Correlations that make electrons heavier are left out."], "values": {"plasma_frequency_eV": 5.02, "rms_fermi_velocity_1e5_m_per_s": 3.95, "resistivity_times_mean_free_path_1e-16_ohm_m2": 8.82, "lowest_plasma_frequency_eV": 4.59, "highest_plasma_frequency_eV": 5.78, "resistivity_times_mean_free_path_along_best_axis_1e-16_ohm_m2": 6.86, "resistivity_times_mean_free_path_along_worst_axis_1e-16_ohm_m2": 10.3}, "structure": {"cell": {"a": 8.015, "c": 3.82}, "sites": [["Rh", "2a", 0, 0, 0], ["Pt", "8h", 0.3316, 0.3316, 0], ["Cu", "8i", 0.3396, 0, 0]], "relaxed_in": "r²SCAN", "starting_structure": "a calculated one from the Alexandria database"}, "ground_state": {"method": "r²SCAN", "program": "dft", "energy_above_hull_meV_per_atom": 94, "magnetic_order": "none"}, "notes_on_the_results": {"notes": ["The plasma frequency is 4.59 eV in the ab plane and 5.78 along c, with a root mean square of 5.02. On their own k-mesh, these sums have 0.84 states per eV and atom at the Fermi level.", "The resistivity times λ is 10.3 × 10⁻¹⁶ Ω m² in the ab plane and 6.86 along c, with a harmonic mean of 8.82."]}, "run_times": {"this_property": ["r²SCAN single point with band energies, 2 runs (9 atoms, 360 k-points): 26 s (bands at 78 k-points) and 37 s (bands at 159 k-points) on 4 vCPUs (Intel Xeon).", "r²SCAN single point with band energies, 10 runs (9 atoms, 360 k-points): from 10 s (bands at 320 k-points) to 31 s (bands at 499 k-points) on 16 vCPUs, summing to 3.0 min.", "BoltzTraP2, band interpolation and Boltzmann transport, 5 runs (9 atoms, 8 bands): from 7 s (78 irreducible k-points) to 74 s (2,730 irreducible k-points) on 4 vCPUs (AMD EPYC), summing to 2.0 min.", "Together these used 61 vCPU-minutes."]}}